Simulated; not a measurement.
{"formula": "Ga7Se10", "space_group": "R32", "property": "point defect", "of": {"defect": "P on Se's site", "site": ["Se", "18f", 0.0311, 0.465, 0.393]}, "method": {"name": "HSE06 supercell at one k-point, with the atoms held where r²SCAN+rVV10 left them after a search in PBEsol, and corrected for its size", "program": "VASP 6.6.1, with our DFT code for the band gap and the permittivities, and pydefect 0.10.1 for the correction"}, "notes": ["Charges from +1 to −1 were calculated, in a supercell of 68 atoms whose images lie 13.3 Å apart. There, at one mean-value k-point, away from Γ, VASP relaxed twelve defect structures with PBEsol, and then, with r²SCAN+rVV10, the best at each charge that the defect held. A relaxation stops, often at its first step in the second functional, once it is predicted to gain under 4 meV more in the first or 8 meV in the second, and that gain is counted. One that runs out of steps may have up to 50 meV left. The size correction (after Kumagai and Oba) uses a static permittivity of 9.0 to 11.2 by axis. Of three sites it is on the one that is lowest at a charge of −1, by 0.10 and 0.89 eV in PBEsol. Its other charges were started only there, and on another site its levels may differ. Of the five sites that Se has, only three were calculated.", "Only the nearest neighbours are listed, so longer bonds may be left out.", "The remaining notes are on the crystal's structure and ground state.", "The gap in r²SCAN+rVV10 is typically 20 to 30% too narrow, by our tests."], "caution": "Some of these results are doubtful; see the notes after them.", "values": {"host_band_gap_eV": 2.55, "stable_charges": [1, -1], "further_charges_may_be_stable": true, "transition_levels": [{"charges": "+1/-1", "above_valence_band_eV": 0.61, "below_conduction_band_eV": 1.95}]}, "structure": {"cell": {"a": 13.298, "c": 16.694}, "sites": [["Ga", "6c", 0, 0, 0.0733], ["Ga", "18f", 0.0047, 0.4179, 0.7494], ["Ga", "18f", 0.0794, 0.1938, 0.2713], ["Se", "6c", 0, 0, 0.3306], ["Se", "9d", 0.5861, 0, 0], ["Se", "9e", 0.1749, 0, 0.5], ["Se", "18f", 0.0311, 0.465, 0.393], ["Se", "18f", 0.0557, 0.8648, 0.1311]], "relaxed_in": "r²SCAN+rVV10", "starting_structure": "a guess, made by putting other elements into another crystal's structure, and relaxing or resizing it with learned potentials"}, "ground_state": {"method": "r²SCAN+rVV10", "program": "our DFT code", "energy_above_hull_meV_per_atom": 3, "magnetic_order": "none"}, "notes_on_the_results": {"notes": ["VASP then ran HSE06 on three of the defect's structures and on the perfect cell, with the atoms held. Those are the states that were stable in r²SCAN or might become so, and the hybrid hasn't tested any other charge. The valence-band top is the perfect cell's highest level, moved by r²SCAN's step from its k-point to the true top, and the gap of 2.6 eV is HSE06's by our DFT code.", "As the Fermi level rises through the gap, the defect's charge goes from +1 to −1. (+1/−1) lies 0.61 eV above the valence-band top and 1.95 eV below the conduction-band bottom. It takes more than one electron at once, but there the charge 0 lies 0.09 eV higher, so near that a negative U isn't shown.", "Counting from the valence-band top, the study from r²SCAN+rVV10's energies, in the same gap, has (+1/0) at 0.49 eV; (0/−1) at 0.52 eV. Not all of that study's levels are settled.", "At a charge of −1, it has 3 Ga at 2.33 Å, where Se had 3 Ga at 2.46 Å. At a charge of +1, it has 3 Ga at 2.31 to 2.35 Å, where Se had 3 Ga at 2.46 Å, and 2 Se atoms have moved 1.3 Å off their sites.", "HSE06 often makes so wide a gap too narrow, by a few tenths of an eV or, in the widest, by over 2 eV, so levels may lie further from one edge or both than is given, and one just inside the true gap may be missed."], "on_the_method": {"known_error": "Only two deep acceptors' levels were checked, which were 0.06 and 0.13 eV deeper than measured."}}, "run_times": {"this_property": ["Our DFT code, r²SCAN single point (34 atoms, 3×3×3 k-mesh): 56 s on 4 vCPUs (AMD EPYC).", "Our DFT code, r²SCAN single point (34 atoms, 54 k-points): 32 s on 16 vCPUs (AMD EPYC).", "Our DFT code, r²SCAN single point with band energies, 2 runs (34 atoms, 3×3×3 k-mesh): 30 s (bands at 11 k-points) and 41 s (bands at 25 k-points) on 16 vCPUs (AMD EPYC).", "Our DFT code, HSE06 single point with band energies (34 atoms, 2×2×2 k-mesh, bands at 3 k-points): 4.3 min on 32 vCPUs (AMD EPYC).", "Our DFT code, r²SCAN single point with band energies (34 atoms, 3×3×3 k-mesh, bands at 4 k-points): 23 s on 16 vCPUs (AMD EPYC).", "Our DFT code, r²SCAN DFPT Γ-point phonons, permittivity and Born charges with their ground state (34 atoms, 3×3×3 k-mesh, further k-points of its own for the field's response): 6.1 min on 16 vCPUs (AMD EPYC).", "pydefect, finite-size charge corrections, 13 runs: 2 s each on 4 vCPUs, summing to 26 s.", "Its runs, timed or not, include those on the perfect crystal, and the semilocal search for the defect's structures."]}}